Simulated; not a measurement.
{"formula": "LiFeAlH6", "space_group": "P6_3", "property": "Bader charges", "method": {"name": "r²SCAN, with Bader's analysis of the density", "program": "our DFT code", "known_error": "In our tests on over 100 crystals, our DFT code's and VASP's mean charges of an element differed by 0.01 e in the median, and by about 0.3 e at most, in perchlorates, where our DFT code's match a calculation with all the electrons."}, "notes": ["A Bader charge is not an oxidation state: in a salt it's usually smaller, and in an alloy it also counts how the atoms share the space.", "Our own script averages the atoms' charges, and gives any maximum of the density on a bond between two like atoms of a non-metal or metalloid to those atoms.", "The remaining notes are on the crystal's structure and ground state.", "The gap in r²SCAN is typically 20 to 30% too narrow, by our tests."], "structure": {"cell": {"a": 4.234, "c": 9.007}, "sites": [["Li", "2b", "1/3", "2/3", 0], ["Fe", "2b", "1/3", "2/3", 0.2876], ["Al", "2a", 0, 0, 0.2789], ["H", "6c", 0.0274, 0.6406, 0.181], ["H", "6c", 0.0643, 0.3676, 0.399]], "relaxed_in": "r²SCAN", "starting_structure": "a calculated one from the Open Quantum Materials Database"}, "values": {"mean_charges_e": {"Li": 0.89, "Fe": 0.32, "Al": 2.36, "H": -0.59}, "mean_basin_volumes_Å3": {"Li": 3.5, "Fe": 11.3, "Al": 4.6, "H": 8.4}}, "ground_state": {"method": "r²SCAN", "program": "our DFT code", "energy_above_hull_meV_per_atom": 0, "magnetic_order": "none"}, "run_times": {"this_property": ["Our DFT code, r²SCAN single point with Bader charges (18 atoms, 300 k-points): 32 s on 4 vCPUs (Intel Xeon)."]}}